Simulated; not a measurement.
{"material": "amorphous SiO₂/largely crystalline HfO₂ with an oxide layer of 50% Ba and 50% Bi", "family": "dipole layers between amorphous silica and largely crystalline hafnia", "design": {"dopant": "Ba", "codopant": "Bi", "share": 50}, "added_cations_1e14_per_cm2": {"Ba": 3.63, "Bi": 3.63}, "method": "Learned potentials made this structure. NEP89 quenched the two films, and PET-MAD relaxed them, and then, with every mass set to 25 u, melted the middle of the stack at 5000 K, held it at 3200 K for 4.5 ps, cooled it to 1400 K in 9 ps and then to 100 K, and relaxed it. r²SCAN at 500 eV (PAW, Γ point, dipole correction) then relaxed it for up to 12 steps, towards 0.12 eV/Å. Atoms tagged 0 stayed where the potentials put them, and those tagged 2 moved as one body. The undoped stacks' and crystalline oxides' values were calculated beforehand in the DFT code, with the same PAW files. A threshold shift is the vacuum step of a blank, which is the same stack with a layer of HfO₂, less this stack's.", "check_against_measurements": "This method missed its check: for six elements, differences between mean shifts were 0.32 V off, where 0.25 was allowed and predicting no change gives 0.44. That supports a large change's direction, and not its size. The other quantities are unchecked. No measured shift was compared for Ba. No measured shift was compared for Bi.", "limits": "There is no silicon channel, gate metal or fixed charge, and the layer was put at the interface by hand. The potentials have no explicit long-range electrostatics. PET-MAD's energies favour large dipoles more than r²SCAN's do, so it probably exaggerates differences between layers. The slab's free faces can set its gap. The melt's height is fixed by an assumed volume for each oxide, which the added thickness mostly repeats.", "note": "This is one small glass. Its step scatters from glass to glass by 0.6 to 1.2 V, depending on the layer, so only the mean of many is a prediction. A state's shares are as the DFT code divides it among the atoms, and another division would give other shares.", "zero_of_the_shifts": "The blank only adds HfO₂ to HfO₂, which should shift nothing, yet its vacuum step lies 0.26 ± 0.05 V from that of the stack with no layer, for an unknown cause. So the zero of these shifts is unsure by about that much, and those from the blank were mostly more negative than the measured ones.", "threshold_shift_of_all_cells_V": {"mean": -1.156, "standard_error": 0.077, "cells": 127, "mean_from_the_stack_with_no_layer": -0.893}, "r2SCAN": {"vacuum_step_hafnia_less_silica_eV": -0.011, "slab_gap_eV": 3.302, "highest_filled_state_shares": {"O": 0.94, "Si": 0.0, "Hf": 0.04, "Bi": 0.0, "Ba": 0.02}, "lowest_empty_state_shares": {"O": 0.45, "Si": 0.02, "Hf": 0.06, "Bi": 0.46, "Ba": 0.01}, "threshold_shift_V": -1.664, "largest_force_left_eV_per_angstrom": 0.084, "dopants": {"Ba": {"effective_coordination_number": 6.52, "oxygen_bond_angstrom": 2.797, "share_of_its_oxygens_on_Si": 0.26, "share_of_its_oxygens_on_Hf": 0.81}, "Bi": {"effective_coordination_number": 3.3, "oxygen_bond_angstrom": 2.137, "share_of_its_oxygens_on_Si": 0.46, "share_of_its_oxygens_on_Hf": 0.62}}, "Si_O_Si_bridges": 43, "oxygens_on_one_Si": 10, "O_O_bonds": 0}, "structure_from_the_learned_potentials": {"cell_angstrom": [10.5, 10.5, 30.0], "elements": "O O O Si O O O Si Si Si O O O O Si O O O O O O O O O O Si Si O O O Si Si O Si O O Si O O O Si Si Si O Si O O Si O O O O O O O O Si O Si O O Si Si O Si O Si Si O Si O O O Hf O O Hf O O Hf O O O Hf O O Hf Hf Hf O O Hf Hf O O O Hf Hf O O O O O O O Hf O Hf Hf Hf O O O O O O O Hf O O Hf O O Hf O Hf O O O Hf Hf O Hf O O O O O O O O Hf Hf O O O Bi O Ba O Ba O O O Bi Ba O Bi O Bi O Ba", "tags": "100111011010110110000010100110101110001000001010011100100010110000110111221221111112122221112211212222122111121212221111221121111111212112222121111111111111111111", "positions_angstrom": [[7.595, 1.457, 12.731], [8.244, 7.063, 5.288], [1.873, 1.411, 7.107], [3.173, 3.721, 12.383], [5.428, 9.558, 12.251], [2.808, 6.382, 10.215], [1.326, 9.439, 7.376], [8.481, 9.103, 14.838], [9.958, 2.873, 9.62], [7.905, 9.722, 8.584], [7.615, 4.045, 11.827], [9.821, 8.393, 6.566], [7.549, 7.768, 14.704], [2.115, 2.472, 12.718], [4.308, 3.884, 6.496], [0.797, 0.552, 11.541], [7.291, 5.564, 9.619], [9.495, 9.501, 8.913], [7.973, 9.884, 5.373], [5.726, 4.216, 5.773], [7.394, 2.097, 5.64], [3.8, 10.243, 7.602], [6.388, 5.231, 16.553], [7.485, 3.846, 7.69], [9.597, 9.268, 13.707], [7.238, 3.66, 6.077], [0.405, 1.994, 6.857], [0.856, 2.898, 10.421], [7.564, 8.086, 11.642], [1.698, 5.361, 7.843], [4.09, 8.94, 13.032], [2.68, 9.256, 8.224], [3.422, 3.691, 10.762], [1.684, 9.667, 11.268], [8.801, 2.081, 10.438], [7.784, 0.582, 7.703], [1.443, 4.853, 6.313], [3.001, 4.612, 5.802], [5.858, 3.345, 10.052], [8.394, 4.509, 5.298], [8.338, 4.94, 8.548], [3.43, 1.327, 7.497], [1.965, 6.646, 8.782], [0.536, 7.417, 8.839], [6.266, 8.799, 11.019], [4.382, 4.26, 8.1], [9.537, 4.4, 9.477], [0.031, 8.687, 7.969], [7.431, 8.528, 7.545], [2.359, 9.673, 9.785], [2.83, 9.743, 12.401], [4.174, 9.144, 14.627], [0.649, 3.451, 6.22], [0.347, 5.81, 5.509], [6.92, 9.803, 9.863], [4.195, 2.248, 6.409], [9.213, 5.822, 5.824], [9.158, 5.789, 7.451], [6.529, 4.656, 10.749], [9.852, 1.128, 5.976], [3.928, 7.371, 12.541], [0.832, 2.137, 11.833], [8.248, 0.815, 6.149], [3.086, 7.684, 8.164], [8.273, 8.459, 6.13], [10.147, 2.132, 8.252], [4.207, 6.754, 11.025], [4.339, 3.327, 9.475], [3.798, 1.894, 8.969], [8.353, 2.567, 11.947], [0.563, 8.536, 11.444], [5.108, 7.904, 10.285], [9.173, 1.009, 22.436], [5.25, 9.846, 23.137], [3.553, 2.455, 19.949], [3.976, 2.703, 24.334], [5.449, 6.166, 22.824], [3.559, 5.594, 19.787], [9.527, 7.82, 21.979], [2.189, 3.977, 20.643], [6.554, 4.115, 19.052], [1.152, 2.616, 16.746], [7.688, 10.464, 15.206], [2.869, 7.729, 24.081], [10.195, 10.176, 20.457], [1.081, 4.379, 22.641], [5.343, 2.633, 22.794], [7.803, 0.966, 23.972], [0.412, 6.376, 22.624], [7.467, 9.678, 19.104], [1.608, 3.923, 18.737], [3.378, 0.291, 20.288], [2.629, 4.382, 23.944], [3.43, 9.684, 24.529], [8.994, 3.857, 22.142], [7.087, 6.899, 21.822], [0.011, 2.577, 22.901], [0.559, 9.966, 18.711], [6.049, 8.115, 23.626], [6.898, 5.954, 24.322], [3.836, 4.286, 22.298], [6.364, 4.352, 22.417], [4.406, 3.56, 13.37], [8.763, 9.488, 23.934], [1.175, 8.324, 23.171], [5.674, 8.836, 19.158], [0.809, 2.573, 20.99], [2.234, 7.164, 19.227], [5.092, 5.298, 18.537], [8.024, 7.588, 23.496], [3.915, 7.772, 18.101], [9.172, 2.636, 24.454], [0.657, 4.243, 14.986], [1.498, 2.712, 24.506], [1.6, 6.138, 24.385], [1.153, 0.72, 22.966], [9.609, 0.562, 17.813], [2.918, 2.413, 17.821], [4.044, 4.042, 17.286], [9.646, 6.117, 16.479], [10.261, 9.816, 22.373], [3.903, 7.756, 22.423], [5.955, 9.242, 17.021], [0.4, 4.514, 17.194], [6.187, 0.023, 24.712], [3.857, 9.646, 16.719], [4.366, 10.413, 18.62], [1.681, 6.155, 17.356], [6.277, 6.909, 18.999], [0.584, 7.667, 16.443], [7.54, 3.648, 17.266], [0.312, 7.919, 18.559], [7.935, 4.28, 23.819], [5.03, 9.636, 20.927], [6.466, 0.905, 22.408], [9.226, 4.081, 18.278], [1.827, 9.256, 16.845], [6.697, 2.719, 24.302], [9.328, 6.012, 23.832], [3.853, 0.907, 22.458], [4.054, 5.994, 24.343], [7.73, 0.016, 17.298], [2.729, 1.103, 24.105], [1.951, 0.863, 18.832], [2.356, 5.08, 12.78], [2.25, 9.068, 20.022], [9.161, 9.585, 11.708], [9.953, 2.701, 12.6], [5.582, 1.389, 14.273], [3.68, 1.102, 16.389], [3.836, 5.589, 15.04], [1.384, 7.032, 14.699], [5.289, 5.555, 11.309], [8.737, 3.132, 15.722], [0.45, 5.695, 13.46], [8.597, 6.149, 20.05], [9.31, 8.843, 16.267], [10.409, 2.131, 15.101], [1.142, 6.048, 20.701], [7.616, 7.059, 16.708], [6.923, 1.785, 17.458], [8.726, 1.932, 20.07]]}, "structure_after_r2SCAN": {"cell_angstrom": [10.5, 10.5, 30.0], "elements": "O O O Si O O O Si Si Si O O O O Si O O O O O O O O O O Si Si O O O Si Si O Si O O Si O O O Si Si Si O Si O O Si O O O O O O O O Si O Si O O Si Si O Si O Si Si O Si O O O Hf O O Hf O O Hf O O O Hf O O Hf Hf Hf O O Hf Hf O O O Hf Hf O O O O O O O Hf O Hf Hf Hf O O O O O O O Hf O O Hf O O Hf O Hf O O O Hf Hf O Hf O O O O O O O O Hf Hf O O O Bi O Ba O Ba O O O Bi Ba O Bi O Bi O Ba", "tags": "100111011010110110000010100110101110001000001010011100100010110000110111221221111112122221112211212222122111121212221111221121111111212112222121111111111111111111", "positions_angstrom": [[7.667, 1.462, 12.812], [8.244, 7.063, 5.288], [1.873, 1.411, 7.107], [3.266, 3.627, 12.406], [5.437, 9.482, 12.226], [2.81, 6.338, 10.192], [1.326, 9.439, 7.376], [8.437, 8.566, 14.808], [9.957, 2.859, 9.628], [7.905, 9.722, 8.584], [7.639, 4.027, 11.825], [9.821, 8.393, 6.566], [7.501, 7.228, 14.804], [2.154, 2.412, 12.684], [4.308, 3.884, 6.496], [0.797, 0.53, 11.539], [7.303, 5.562, 9.622], [9.495, 9.501, 8.913], [7.973, 9.884, 5.373], [5.726, 4.216, 5.773], [7.394, 2.097, 5.64], [3.8, 10.243, 7.602], [6.59, 4.761, 16.631], [7.485, 3.846, 7.69], [9.548, 8.543, 13.652], [7.238, 3.66, 6.077], [0.405, 1.994, 6.857], [0.878, 2.872, 10.39], [7.562, 8.008, 11.548], [1.698, 5.361, 7.843], [4.097, 8.866, 13.016], [2.68, 9.256, 8.224], [3.482, 3.638, 10.778], [1.693, 9.659, 11.261], [8.815, 2.068, 10.461], [7.784, 0.582, 7.703], [1.443, 4.853, 6.313], [3.001, 4.612, 5.802], [5.902, 3.325, 10.019], [8.394, 4.509, 5.298], [8.338, 4.94, 8.548], [3.43, 1.327, 7.497], [1.965, 6.646, 8.782], [0.536, 7.417, 8.839], [6.254, 8.752, 10.975], [4.382, 4.26, 8.1], [9.54, 4.385, 9.461], [0.031, 8.687, 7.969], [7.431, 8.528, 7.545], [2.374, 9.684, 9.78], [2.834, 9.694, 12.401], [4.21, 9.034, 14.605], [0.649, 3.451, 6.22], [0.347, 5.81, 5.509], [6.911, 9.793, 9.854], [4.195, 2.248, 6.409], [9.213, 5.822, 5.824], [9.158, 5.789, 7.451], [6.554, 4.63, 10.752], [9.852, 1.128, 5.976], [3.922, 7.321, 12.498], [0.86, 2.119, 11.803], [8.248, 0.815, 6.149], [3.086, 7.684, 8.164], [8.273, 8.459, 6.13], [10.147, 2.132, 8.252], [4.21, 6.704, 11.004], [4.373, 3.313, 9.474], [3.798, 1.894, 8.969], [8.395, 2.557, 11.984], [0.579, 8.516, 11.397], [5.106, 7.848, 10.241], [9.25, 0.687, 22.466], [5.327, 9.523, 23.166], [3.684, 2.169, 19.979], [4.053, 2.381, 24.364], [5.526, 5.844, 22.854], [3.7, 5.284, 19.795], [9.605, 7.491, 22.008], [2.26, 3.67, 20.688], [6.745, 3.571, 19.101], [1.328, 2.292, 16.762], [7.7, 9.976, 15.042], [2.946, 7.406, 24.11], [10.258, 9.854, 20.485], [1.158, 4.057, 22.671], [5.42, 2.31, 22.824], [7.88, 0.644, 24.002], [0.488, 6.053, 22.654], [7.508, 9.384, 19.036], [1.73, 3.612, 18.755], [3.487, -0.04, 20.332], [2.706, 4.06, 23.973], [3.507, 9.361, 24.559], [9.063, 3.534, 22.161], [7.155, 6.568, 21.839], [0.088, 2.255, 22.93], [0.656, 9.674, 18.757], [6.125, 7.792, 23.655], [6.975, 5.631, 24.351], [3.912, 3.964, 22.328], [6.44, 4.029, 22.447], [4.483, 3.392, 13.395], [8.84, 9.165, 23.964], [1.252, 8.001, 23.201], [5.73, 8.501, 19.131], [0.906, 2.252, 21.016], [2.35, 6.841, 19.248], [5.26, 4.774, 18.645], [8.101, 7.265, 23.525], [3.927, 7.591, 18.094], [9.249, 2.314, 24.483], [0.997, 4.012, 14.996], [1.575, 2.39, 24.536], [1.676, 5.815, 24.415], [1.23, 0.398, 22.995], [9.676, 0.186, 17.819], [3.046, 2.093, 17.902], [4.18, 3.715, 17.318], [9.773, 5.786, 16.453], [10.337, 9.494, 22.402], [3.98, 7.434, 22.452], [6.011, 8.887, 16.997], [0.494, 4.169, 17.227], [6.264, -0.299, 24.741], [3.904, 9.369, 16.741], [4.474, 10.134, 18.642], [1.775, 5.858, 17.381], [6.296, 6.508, 18.952], [0.664, 7.375, 16.501], [7.765, 3.24, 17.292], [0.42, 7.629, 18.579], [8.012, 3.957, 23.849], [5.132, 9.304, 20.926], [6.543, 0.582, 22.437], [9.375, 3.767, 18.389], [1.857, 9.012, 16.829], [6.774, 2.396, 24.332], [9.405, 5.69, 23.861], [3.93, 0.584, 22.488], [4.131, 5.672, 24.373], [7.85, -0.41, 17.185], [2.805, 0.78, 24.134], [2.055, 0.561, 18.882], [2.491, 5.007, 12.787], [2.346, 8.761, 20.062], [9.167, 9.427, 11.841], [10.009, 2.714, 12.584], [5.679, 1.199, 14.41], [3.772, 0.828, 16.425], [3.886, 5.355, 15.184], [1.536, 6.84, 14.756], [5.298, 5.513, 11.293], [9.21, 2.965, 15.888], [0.58, 5.508, 13.537], [8.686, 5.711, 20.16], [9.29, 8.463, 16.251], [10.765, 1.937, 15.033], [1.25, 5.714, 20.719], [7.728, 6.615, 16.812], [7.071, 1.404, 17.123], [8.678, 1.493, 20.132]]}, "run_times": ["melt and quench of 2 cells with the learned potential PET-MAD, 64 runs (162 atoms): 2,281 to 5,493 s each on 4 vCPUs (AMD EPYC, Intel Xeon).", "r²SCAN relaxation, 128 runs (162 atoms): 98 to 1,058 s each on 16 vCPUs (AMD EPYC, Intel Xeon).", "HSE06 single point, 4 runs (162 atoms): 398 to 1,083 s each on 16 vCPUs (AMD EPYC, Intel Xeon)."]}